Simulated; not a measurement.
{"property": "core-level binding energies and their shifts (XPS)", "surface": "bare monoclinic HfO₂(-111)", "species": "SiMe3(OH) (hydroxytrimethylsilane), after a reaction on the surface. It is split into C3H9OSi (bonded to the surface's Hf) and H (bonded to the surface's O). Within the adsorbate 1 O–H bond opened.", "structure_from": "r²SCAN+rVV10 in our DFT code relaxed it, after a search with a learned potential. That search was for the whole adsorbate and met this product on the way, so other products may lie lower, and the barrier to it wasn't calculated. In that functional it lies at -2.26 eV from the clean slab and the free adsorbate.", "series": ["Core levels of the products of the adsorption of trimethylsilyl compounds, Me3SiX, on bare monoclinic HfO₂(-111), changing the group X", "Core levels of the products of the adsorption of SiMe3(OH) on bare oxides, changing the oxide", "Core levels of the products of the adsorption of SiMe3(OH) on monoclinic HfO₂(-111), changing how the surface is ended"], "slab": "The slab was cut from the bulk crystal, with 3 trilayers, of which the lowest is held. Its back is bare and relaxed. Here its cell has 73 O, 36 Hf, Si, 3 C and 10 H in all, on 1.31 nm², which makes 0.76 of the added species per nm².", "definition": "A binding energy is the energy that takes one electron out of that atom's core shell, with the other electrons relaxed and the nuclei held, as in the main line of an X-ray photoelectron spectrum (XPS). It counts from the clean face's vacuum level, with the substrate's own lines held where they are on the clean face, as spectra are aligned in practice. A measured spectrum counts from the sample's Fermi level, and so lies several eV lower, so it's the distances between the lines here, the substrate's included, that compare with one. A shift is this line less the other, so that a positive one is a higher binding energy. Its initial-state part is the change in the depth of the shell's Kohn–Sham level without a hole, and its final-state part is the rest, which is negative where the hole is better screened. Satellites, multiplets and vibrations are left out.", "method": "Plane-wave PAW DFT in VASP 6.6.1, in r²SCAN, HSE06 and PBEsol, all on that one structure, with a cutoff of 450 eV, real-space projectors, Gaussian smearing of 0.05 eV, the Γ point, and the Coulomb kernel cut off across the vacuum. The PAW files are O, Hf_sv_GW, Si_GW, C and H. Each energy is the difference of two self-consistent total energies, with and without the hole (ΔSCF). The hole is spherical and has no spin, and the rest of the core is frozen. The runs have no spin. The electron leaves the slab. Our own classical correction turns the thin slab, with a hole in every cell, into a thick solid with one hole. It treats the hole as a charge in a layered dielectric (after Komsa and Pasquarello, Phys. Rev. Lett. 110, 095505, 2013), whose permittivity is the slab's own answer to a field in r²SCAN. With a hole the bands' fillings are held, with few or no empty bands, so VASP's warnings of too few bands and of their order are expected. The energy is minimised until a step gains under 3 meV, or for at most 16 steps (twice, if those still gain over 30), in PBEsol from the ground state's orbitals, and then in each other functional from the last one's. That aims at the state which grows out of the ground state, though where the hole pulls an empty level down, electrons can drift into it. Charges are Bader's, from critic2, and count the hole's own. They're only a rough guide to a shift, since a hole makes its atom's basin swell, and the border between two atoms of one element moves easily. So a species' gain of Bader electrons overstates what the hole draws from the slab, most of all where its atom is bonded to the surface. A bond here is a distance within about 0.4 Å of the sum of two covalent radii. For H that is 0.3 Å, so a line's fragment may be named without an H that bridges to the surface.", "scale": "The calculation gives only differences, so each functional is made to match one measured line of each element, which no shift depends on: Si 2p3/2 at 107.1 eV in SiH4 gas (our estimate from the 107.3 eV that Ozaki et al., 2016 give for Si 2p, which we take for the doublet's centre); O 1s at 539.9 eV in H2O gas (as given by Ozaki et al., 2016); C 1s at 290.84 eV in CH4 gas (as given by Wang and Chong, 2025); Hf 4f7/2 at 14.2 eV from the Fermi level in hafnium (as given by the X-Ray Data Booklet), with HSE06 made to match r²SCAN on HfCl4 gas instead. ", "known_errors": "Our lab check was on OH, water and small molecules on oxides, half of them on TiO₂. r²SCAN missed 14 measured shifts between two lines of one element in one sample by 0.30 eV on average, or 11% of their mean size (HSE06 by 0.31 eV and PBEsol by 0.29 eV), and by 1.1 at most, and had the right sign in 14 of the 14 of 0.2 eV or more. It missed 4 distances between lines of unlike elements by 0.34 eV on average, or 0.16% (HSE06 by 0.26 eV and PBEsol by 0.53 eV), and by 0.5 at most. That met our own marks. It had no case like this one, with such a species on this sort of substrate, so these values' errors may be larger. A transition metal's own line in a compound is less sure: r²SCAN missed 6 measured shifts of Ti, Cr, Fe and Co between gases by 0.45 eV on average, or 18% (HSE06 by 0.30 eV). The scale of Hf is set in a metallic crystal, and carries over to other materials less well. On such scales r²SCAN's binding energies of gases were off from measurements by -0.1 to +0.1 eV for Sn, -1.2 to -0.3 eV for Ti, -1.1 to -0.3 eV for Cr, +0.3 to +0.4 eV for Fe and +0.2 to +0.9 eV for Co (at most 0.3%), and no other element was tested. A distance between such a line and another element's has that error too, and shifts between like compounds should be surer. On the molecules by which we chose the PAW files, r²SCAN's shifts differed on average from those of all-electron PySCF, whose whole core relaxes, by 0.18 eV for Si (7%; 6 molecules; 0.11 eV in the final-state part alone), 0.03 eV for O (2%; 8 molecules; 0.05 eV in the final-state part alone), 0.05 eV for C (1%; 10 molecules; 0.03 eV in the final-state part alone) and 0.04 eV for Hf (2%; 3 molecules; 0.25 eV in the final-state part alone). In tests on a few insulators and semiconductors, a line moved by 0.03 eV on average and 0.16 at most with the holes twice as far apart, at the same coverage (21 holes, in PBEsol); by 0.03 eV on average and 0.10 at most with a thicker slab (9 holes, in PBEsol); by 0.01 eV on average and 0.08 at most with a finer k-mesh (15 holes, in PBEsol); by 0.03 eV on average and 0.13 at most with a cutoff of 600 eV and exact projectors (9 holes, in r²SCAN). Between our thin slabs of one compound, the distance of the substrate's own lines from each other varies by up to about 0.4 eV (0.7 in SrTiO₃). No shift of a surface species from a free molecule was checked against measurements, and such a one also has the error of the face's vacuum level. The lines are for this coverage, and include the field of the species in the other cells. In three PBEsol tests outside metals, a quarter of the coverage moved a line by 0.14 to 0.37 eV, or 14 to 27% of the species' change to the vacuum level. A line also depends on its structure: bonds 0.02 Å shorter moved one molecule's Hf 4f by 0.22 eV.", "substrate": {"about": "Its own lines are of a hole on one atom near the clean slab's middle, which is only 4 Å under its outermost atoms, moved by their initial-state shifts to the mean of that element's atoms there.", "binding_energy_eV": {"Hf 4f7/2": {"r²SCAN": 21.57, "HSE06": 21.54, "PBEsol": 21.24}, "O 1s": {"r²SCAN": 535.48, "HSE06": 535.48, "PBEsol": 535.65}}, "standard_deviation_of_those_atoms'_levels_in_r²SCAN_eV": {"Hf": 0.1, "O": 0.33}, "electronic_permittivity_in_the_slab's_middle_in_r²SCAN": 4.5, "change_of_the_vacuum_level_from_the_clean_face's_in_r²SCAN_eV": -0.35}, "lines": [{"line": "Si 2p3/2", "atom": "Si1", "which_is": "Si in C3H9OSi, bonded to O and 3 C", "atoms_like_it_with_itself": 1, "bond_lengths_ang": {"O": [1.63], "C": [1.86, 1.87, 1.88]}, "height_over_the_clean_face's_outermost_heavy_atom_ang": 2.0, "binding_energy_eV": {"r²SCAN": 105.43, "HSE06": 105.44, "PBEsol": 105.4}, "shifts": [{"from": "free SiMe3(OH)'s Si bonded to O and 3 C", "eV": {"r²SCAN": -1.05, "HSE06": -1.06, "PBEsol": -1.05}, "initial-state_part_in_r²SCAN_eV": 0.16, "final-state_part_in_r²SCAN_eV": -1.21}], "in_r²SCAN": {"bader_charge_without_and_with_the_hole_e": [2.91, 2.29], "species'_gain_of_bader_electrons_with_the_hole": 0.16, "correction_for_the_hole's_images_already_included_eV": 2.75}}, {"line": "O 1s", "atom": "O2", "which_is": "O in C3H9OSi, bonded to Si, and to Hf of the surface", "atoms_like_it_with_itself": 1, "bond_lengths_ang": {"Si": [1.63], "surface Hf": [1.99]}, "height_over_the_clean_face's_outermost_heavy_atom_ang": 0.6, "binding_energy_eV": {"r²SCAN": 535.23, "HSE06": 535.16, "PBEsol": 535.34}, "shifts": [{"from": "the substrate's own line", "eV": {"r²SCAN": -0.25, "HSE06": -0.32, "PBEsol": -0.32}, "initial-state_part_in_r²SCAN_eV": -0.87, "final-state_part_in_r²SCAN_eV": 0.62}, {"from": "free SiMe3(OH)'s O bonded to H and Si", "eV": {"r²SCAN": -2.9, "HSE06": -2.93, "PBEsol": -2.81}, "initial-state_part_in_r²SCAN_eV": -0.41, "final-state_part_in_r²SCAN_eV": -2.49}], "in_r²SCAN": {"bader_charge_without_and_with_the_hole_e": [-1.48, -0.86], "species'_gain_of_bader_electrons_with_the_hole": 0.25, "correction_for_the_hole's_images_already_included_eV": 2.52}}, {"line": "C 1s", "atom": "C3", "which_is": "C in C3H9OSi, bonded to 3 H and Si", "atoms_like_it_with_itself": 2, "bond_lengths_ang": {"H": [1.09, 1.09, 1.09], "Si": [1.86]}, "height_over_the_clean_face's_outermost_heavy_atom_ang": 2.8, "binding_energy_eV": {"r²SCAN": 288.92, "HSE06": 288.94, "PBEsol": 288.97}, "shifts": [{"from": "free SiMe3(OH)'s C bonded to 3 H and Si", "eV": {"r²SCAN": -0.94, "HSE06": -0.95, "PBEsol": -0.94}, "initial-state_part_in_r²SCAN_eV": 0.06, "final-state_part_in_r²SCAN_eV": -1.0}], "in_r²SCAN": {"bader_charge_without_and_with_the_hole_e": [-0.7, -1.39], "species'_gain_of_bader_electrons_with_the_hole": 0.11, "range_of_the_like_atoms'_initial-state_shifts_from_this_one_eV": [0.0, 0.13], "correction_for_the_hole's_images_already_included_eV": 2.86}}, {"line": "C 1s", "atom": "C4", "which_is": "C in C3H9OSi, bonded to 3 H and Si", "atoms_like_it_with_itself": 1, "bond_lengths_ang": {"H": [1.09, 1.1, 1.1], "Si": [1.88]}, "height_over_the_clean_face's_outermost_heavy_atom_ang": 1.7, "binding_energy_eV": {"r²SCAN": 289.02, "HSE06": 289.05, "PBEsol": 289.04}, "shifts": [{"from": "free SiMe3(OH)'s C bonded to 3 H and Si", "eV": {"r²SCAN": -0.84, "HSE06": -0.84, "PBEsol": -0.87}, "initial-state_part_in_r²SCAN_eV": 0.55, "final-state_part_in_r²SCAN_eV": -1.39}], "in_r²SCAN": {"bader_charge_without_and_with_the_hole_e": [-0.75, -1.41], "species'_gain_of_bader_electrons_with_the_hole": 0.14, "correction_for_the_hole's_images_already_included_eV": 2.66}}, {"line": "Hf 4f7/2", "atom": "Hf5", "which_is": "surface Hf bonded to 6 O, and to O of the species", "atoms_like_it_with_itself": 1, "bond_lengths_ang": {"O": [2.08, 2.12, 2.17, 2.2, 2.21, 2.31], "species O": [1.99]}, "height_over_the_clean_face's_outermost_heavy_atom_ang": -1.3, "binding_energy_eV": {"r²SCAN": 21.31, "HSE06": 21.27, "PBEsol": 20.98}, "shifts": [{"from": "the substrate's own line", "eV": {"r²SCAN": -0.26, "HSE06": -0.26, "PBEsol": -0.26}, "initial-state_part_in_r²SCAN_eV": -0.38, "final-state_part_in_r²SCAN_eV": 0.12}], "in_r²SCAN": {"bader_charge_without_and_with_the_hole_e": [2.65, 2.8], "correction_for_the_hole's_images_already_included_eV": 2.31}}, {"line": "O 1s", "atom": "O6", "which_is": "surface O bonded to H and 2 Hf", "atoms_like_it_with_itself": 1, "bond_lengths_ang": {"H": [0.96], "Hf": [2.15, 2.23]}, "height_over_the_clean_face's_outermost_heavy_atom_ang": 0.1, "binding_energy_eV": {"r²SCAN": 537.13, "HSE06": 537.14, "PBEsol": 537.15}, "shifts": [{"from": "the substrate's own line", "eV": {"r²SCAN": 1.65, "HSE06": 1.66, "PBEsol": 1.5}, "initial-state_part_in_r²SCAN_eV": 0.52, "final-state_part_in_r²SCAN_eV": 1.13}], "in_r²SCAN": {"bader_charge_without_and_with_the_hole_e": [-1.28, -0.83], "correction_for_the_hole's_images_already_included_eV": 2.37}}], "agreement_of_the_functionals": {"shifts_whose_sign_they_agree_on": 7, "shifts_whose_sign_they_disagree_on": 0, "their_mean_span": "0.06 eV, or 5% of the shifts' mean size"}, "clean_face's_top_atoms'_binding_energies_in_r²SCAN_eV": ["O bonded to 2 Hf, 0.0 Å deep: 534.35", "Hf bonded to 6 O, 1.4 Å deep: 21.67", "O bonded to 3 Hf, 0.5 Å deep: 535.17", "Hf bonded to 7 O, 1.4 Å deep: 21.33", "O bonded to 4 Hf, 2.2 Å deep: 535.37", "O bonded to 3 Hf, 1.0 Å deep: 535.04", "O bonded to 3 Hf, 2.5 Å deep: 535.28"], "structure": {"about": "In Å, with z along the outward normal. The atoms with lines are numbered, and the rest of the species and the slab's nearest atoms follow.", "cell_ang": [[11.87, 0.0, 0.0], [-4.945, 11.033, 0.0], [0.0, 0.0, 23.0]], "atoms": ["Si1 0.00 0.00 0.00", "O2 0.72 -0.29 -1.44", "C3 0.82 1.46 0.82", "C4 -1.81 0.40 -0.33", "Hf5 0.53 -1.01 -3.28", "O6 -1.17 -4.10 -1.92", "H -2.37 0.67 0.57", "H -2.32 -0.48 -0.75", "H -1.85 1.27 -0.99", "H 1.88 1.27 0.98", "H 0.37 1.68 1.79", "H 0.72 2.34 0.19", "C 0.11 -1.54 1.04", "H -0.40 -1.43 2.00", "H -0.33 -2.39 0.51", "H 1.16 -1.79 1.25", "H -1.41 -4.83 -1.33", "O -1.45 -1.61 -3.02", "O 1.72 0.51 -4.15", "Hf -2.78 -3.20 -3.02", "O 0.89 -3.05 -3.92", "O 2.60 -1.55 -2.78", "O -0.73 0.79 -3.52", "Hf 0.01 -4.99 -3.58", "O 0.11 -1.15 -5.55", "O -3.25 2.29 -2.61", "O -3.87 -1.41 -2.50", "O -0.53 3.15 -2.03", "Hf -2.65 0.18 -3.20", "O -1.75 -4.06 -4.49", "O -1.25 -6.57 -3.05", "O -3.87 -5.09 -2.54", "O 1.77 -5.07 -2.48", "O 2.44 2.33 -2.49", "Hf 3.55 0.41 -2.92", "Hf 0.58 2.38 -3.48", "Hf 1.25 -2.94 -6.03", "Hf -2.00 4.09 -2.93", "Hf 1.40 0.46 -6.28", "Hf 3.00 -3.51 -3.20"]}, "run_times": ["the ground state of a slab in VASP, in PBEsol and then r²SCAN and then HSE06, with its answer to a field (123 atoms): 2,198 s on 16 vCPUs (Intel Xeon).", "a core hole of a slab in VASP, in PBEsol and then r²SCAN and then HSE06, 6 runs (123 atoms): 1,366 to 2,434 s each on 16 vCPUs (AMD EPYC, Intel Xeon)."]}